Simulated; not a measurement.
{"formula": "NbNiPt5", "space_group": "P4/mmm", "property": "magnetic ground state among collinear orders", "method": {"name": "r²SCAN", "program": "dft", "known_error": "On metals of V to Ni other than oxides and halides in our tests, it told rightly whether a magnet has a net moment or is an antiferromagnet in 82 of 96, made strong magnets' net moments 14% too large on average, and gave moments to 13 of 22 that have no magnetic order. Its competing phases and elements may have used any of our builds. Put on one zero, their energies agreed within 0.13 meV per atom in nine of ten, but about one magnetic run in fifty ended in another state."}, "notes": ["The moments are spins alone, and a site's is that within a sphere whose radius is about 0.4 of its atom's shortest bond.", "A label such as Pt1 counts that element's sites, in the structure's order.", "The values with spin–orbit coupling rest on a further run, with no atom moved and the spins started along c. All the others leave it out.", "Moments that are too large can reverse the polarisation's sign, as they do in iron.", "In our tests r²SCAN made most magnetic metals' net moments too large, a few by over half. A weak moment can be several times too large, and even a large one may not be real."], "caution": "Some of these results are doubtful; see the notes after them.", "values": {"magnetic_order": "ferromagnetic", "kind_of_order_is_decided_in_this_method": false, "net_moment_μB_per_formula_unit": 1.81, "magnetisation_T": 0.19, "site_moments_μB": {"Nb": -0.05, "Ni": 1.0, "Pt1": 0.1, "Pt2": 0.21}, "spin_polarisation_at_fermi_level_percent": -23, "with_spin_orbit": {"sizes_of_spin_moments_μB": {"Ni": 0.93, "Pt": {"from": 0.08, "to": 0.19}}, "net_spin_moment_μB_per_formula_unit": 1.65}, "without_it_on_the_same_k_points": {"sizes_of_spin_moments_μB": {"Ni": 0.99, "Pt": {"from": 0.1, "to": 0.21}}, "net_spin_moment_μB_per_formula_unit": 1.78}, "list_of_orders": [{"order": "parallel spins", "energy_meV_per_magnetic_atom": 0}, {"order": "spins opposed in none of the Ni–Ni pairs at 3.96 Å and all at 6.95 Å", "energy_meV_per_magnetic_atom": 7.1}, {"order": "spins opposed in all of the Ni–Ni pairs at 3.96 Å and all at 6.95 Å", "energy_meV_per_magnetic_atom": 10.2}, {"order": "spins opposed in all of the Ni–Ni pairs at 3.96 Å and half at 6.95 Å", "energy_meV_per_magnetic_atom": 16.9}]}, "structure": {"cell": {"a": 3.959, "c": 6.947}, "sites": [["Nb", "1a", 0, 0, 0], ["Ni", "1d", 0.5, 0.5, 0.5], ["Pt", "1c", 0.5, 0.5, 0], ["Pt", "4i", 0, 0.5, 0.2792]], "relaxed_in": "r²SCAN", "starting_structure": "a calculated one from the Alexandria database"}, "ground_state": {"method": "r²SCAN", "program": "dft", "energy_above_hull_meV_per_atom": 50}, "notes_on_the_results": {"notes": ["By their coarse meshes of k-points, the list's energies can be several meV off.", "The polarisation is averaged over about 0.1 eV, and is negative since it favours the minority spin.", "The magnetic order is undecided, since the lowest states are too close to rank with confidence. One of them has opposed spins and no net moment, and the values are for another.", "This is the lowest state found from eight collinear starts. The list's distances and energies, per Ni, are from rougher runs with fewer k-points, on the structure relaxed from parallel spins. With the two compared states relaxed and with the full k-points, the best other state lies 1.6 meV per Ni higher. The list leaves out further states, from +25 up."]}}